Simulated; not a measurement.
{"formula": "C4H10BN3", "space_group": "P2_1/c", "property": "band gap", "method": {"name": "HSE06, without phonons or spin–orbit coupling, but for the values that name the coupling", "program": "dft", "known_error": "In our tests on crystals of molecules or rare-gas atoms, HSE06's gap was 2 to 4.6 eV narrower than our G₀W₀'s and 3.8 narrower than one measured band gap, though 0.3 above one edge of absorption."}, "notes": ["HSE06's band edges were sought on its k-mesh, at points where the ground state's bands lie at or near their edges, and where its own levels pointed to a narrower gap. So a place that symmetry doesn't fix is usually taken from those bands, and is only rough.", "Coordinates of k are in the reciprocal axes of the conventional cell."], "structure": {"cell": {"a": 11.248, "b": 4.449, "c": 12.396, "beta": 102.13}, "sites": [["C", "4e", 0.0591, 0.2228, 0.1187], ["C", "4e", 0.2443, 0.1578, 0.8767], ["C", "4e", 0.2444, 0.5118, 0.2095], ["C", "4e", 0.4141, 0.6918, 0.3591], ["H", "4e", 0.0296, 0.6947, 0.8723], ["H", "4e", 0.06, -0.0219, 0.1178], ["H", "4e", 0.0813, 0.1904, 0.5435], ["H", "4e", 0.2087, 0.6562, 0.0257], ["H", "4e", 0.2724, 0.1911, 0.9646], ["H", "4e", 0.3072, 0.5614, 0.6346], ["H", "4e", 0.3805, 0.5571, 0.0991], ["H", "4e", 0.4117, 0.6025, 0.8113], ["H", "4e", 0.4174, 0.7464, 0.4453], ["H", "4e", 0.4941, 0.5613, 0.3514], ["B", "4e", 0.2856, 0.6759, 0.11], ["N", "4e", 0.1499, 0.2169, 0.3137], ["N", "4e", 0.1512, 0.1738, 0.711], ["N", "4e", 0.3037, 0.5228, 0.317]], "relaxed_in": "r²SCAN+rVV10", "starting_structure": "a measured one from the Crystallography Open Database"}, "values": {"band_gap_eV": 6.12, "gap_type": "indirect", "valence_top_at": "near k = (0, 0.42, 0)", "conduction_bottom_at": "near k = (0.49, 0.15, −0.01)", "least_direct_gap_eV": 6.21, "least_direct_gap_at": "near k = (0.38, 0.25, 0.03)", "band_gap_with_spin_orbit_eV": 6.12}, "ground_state": {"method": "r²SCAN+rVV10", "program": "dft", "energy_above_hull_meV_per_atom": 319, "band_gap_eV": 5.13, "magnetic_order": "none"}, "notes_on_the_results": {"notes": ["Spin–orbit coupling doesn't change the gap in r²SCAN on this structure, and so is taken not to change HSE06's.", "The remaining notes are on the crystal's structure and ground state.", "Its volume ends 9% smaller than in the measured structure from which it began. The calculation leaves out thermal and zero-point expansion."]}, "run_times": {"this_property": ["HSE06 single point with band energies (72 atoms, 15 k-points, bands at 10 k-points): 53 s on 16 vCPUs (Intel Xeon).", "r²SCAN single point, 2 runs (72 atoms): 5 s (18 k-points) and 13 s (70 k-points) on 16 vCPUs.", "r²SCAN single point with band energies, 3 runs (72 atoms, 18 k-points): from 15 s (bands at 68 k-points) to 58 s (bands at 44 k-points) on 16 vCPUs, summing to 92 s.", "r²SCAN+SOC single point with band energies (72 atoms, 18 k-points, with a search for the band edges over many further k-points): 30 s on 16 vCPUs (Intel Xeon).", "Together these used 51 vCPU-minutes.", "Of these, the runs added for a study of the band edges with spin–orbit coupling (methods run: r²SCAN, r²SCAN+SOC) used 37 vCPU-minutes.", "A calculation may also rest on runs that weren't added for it."]}}